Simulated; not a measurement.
{"pair": "Rh–W", "atomic_numbers": [45, 74], "series": ["Short-range repulsion between Rh and another atom", "Short-range repulsion between W and another atom"], "about": "The energy of two neutral atoms as they're pushed together, over that of the separate atoms in the same method. It sets how an ion scatters and slows in plasma etching, sputtering and implantation. Each value is that of the lowest electronic state found with the nuclei at rest. A real collision can be too fast to stay in that state, and can eject electrons, and in a solid the neighbours change the last few eV.", "method": "All-electron calculations in PySCF, spin-unrestricted, with scalar relativity (spin-free X2C), Gaussian nuclei, density fitting and no spin–orbit coupling. The basis is Dyall's uncontracted all-electron triple-zeta one, to which we added even-tempered diffuse functions, and d and f functions in its gaps. It has no counterpoise correction. Of the functionals, r²SCAN is the main one, and only ωB97M-V has a term for dispersion.", "search": "At each distance r²SCAN searched the spins and the numbers of filled σ, π, δ and φ orbitals, in the like double-zeta basis, with real orbitals and the symmetry C2v. It moved one electron at a time, tried the neighbouring distances' configurations and orbitals, and tried opposite spins on the two atoms. The other methods ranked up to twelve of its configurations within 2 eV of its lowest, in that basis. Its own lowest few and each of theirs were then run in the triple-zeta basis, where each method gives its lowest. They all start from r²SCAN's orbitals, so they can miss a state that it puts higher or lacks, as where Hartree–Fock would part the two spins further, or slide into another of the same symmetry. No solution's stability was tested, so one may be a saddle point, and too high. For each free atom, up to eight within 2 eV were run in every method. A d-block atom was also run from every high-spin filling of its s and d orbitals, and of their hybrids. Under about 100 eV, Hartree–Fock then made a like search of its own for the pair, and gives the lower of its two results. MP2 and CCSD(T) weren't run on that search's states.", "correlated_methods": "CCSD(T) is unrestricted MP2 in the triple-zeta basis, plus the difference between CCSD(T) and MP2 in the double-zeta one, without its highest empty orbitals. For the pair it's the lowest over the configurations that are lowest in r²SCAN, ωB97M-V or MP2. A run with an amplitude over 0.6 has broken down, and isn't counted, for the pair or for an atom. CCSD(T) also needs the same Hartree–Fock determinant in both bases. So under 100 eV it isn't given where a jump in the difference between their MP2 correlation energies suggests otherwise, as at about 0.2% of points. MP2 and CCSD(T) correlate the outer 45 of the 119 electrons, and are given only at distances where a gap still lies between those and the rest. In MP2 tests of four heavy pairs that freeze shallow shells, that raised the repulsion by up to 4% at 20 to 110 eV, and by up to 16% at a few eV.", "formulas": "ZBL, Kr–C and Molière aren't calculations of this pair. They're the general screened Coulomb formulas that simulators of sputtering and implantation use, with the last two on Firsov's screening length, as in SDTrimSP's manual (Mutzke et al., report IPP 2019-02).", "numerical_checks": "A sample of 89 pairs was searched again, about twice as widely. Atoms with open d shells are the hardest to search, and there is one such atom in 39 of those pairs, and two in 14. Of the sample's 1845 distances, the second search was over 0.05 eV lower at 5 (at worst by 0.08 eV, for Mg–La at 2.2 Å, or 4% of its energy of 2.11 eV), and the first at 4 (at worst by 0.12 eV, for Br–Zr at 2 Å, or 7.1% of its energy of -1.67 eV). At 24 test geometries of 12 pairs, a much finer grid, exact integrals on the same density, and dropping fewer nearly dependent functions each moved r²SCAN's repulsion by at most 0.004 eV, and at most 0.7%.", "lab_check": "This sort of pair hasn't been checked against measurements, which we have only for pairs of noble gases. Pairs of noble gases missed our check against 26 curves of 14 pairs, which were fitted to the scattering of fast beams between 1954 and 1974, and mostly come from one review (Leonas, Sov. Phys. Usp. 15, 266 (1973)). At the middles of those curves, from 0.4 to 78 eV, r²SCAN's closest approach is off by a mean 5.4% (the mark was 5%, the signed mean is +3.7% and the worst 13%), CCSD(T)'s by 5.4% and the ZBL formula's by 9.7%. In its changes between pairs, of a mean 0.61 Å, r²SCAN is off by 21% (the mark was a third), with the right sign in 219 of the 222 over 0.1 Å.", "doubts": ["All the methods lack spin–orbit coupling, which is strong in W. In rough tests of six pairs with W, Pt, Pb or Bi (smeared r²SCAN without spin, in the double-zeta basis), it raised the repulsion by 8 to 48% at 2 to 5 eV, and moved it by up to 5% near 35 eV, and by at most 0.6% over 200 eV. So the last few eV are probably too low, and the free atom's spin needn't be the real one's.", "Some of these results are doubtful; see the notes after them."], "free_atoms_in_r²SCAN": {"Rh": {"spin": 3, "highest_filled_level_eV": -4.94, "spin_in_other_methods": {"LDA": 1, "MP2": 1}}, "W": {"spin": 6, "highest_filled_level_eV": -4.3}}, "energies_eV": [{"distance_Å": 0.4, "r²SCAN": 7530.6, "LDA": 7510.3, "PBE0": 7525.6, "ωB97M-V": 7529.6, "Hartree–Fock": 7538.2, "MP2": 7532.4, "CCSD(T)": 7534.0, "ZBL": 8252.5, "Kr–C": 7287.4, "Molière": 8767.2}, {"distance_Å": 0.45, "r²SCAN": 5221.8, "LDA": 5205.8, "PBE0": 5217.8, "ωB97M-V": 5220.8, "Hartree–Fock": 5225.8, "MP2": 5219.8, "CCSD(T)": 5221.6, "ZBL": 5824.8, "Kr–C": 5084.5, "Molière": 6358.2}, {"distance_Å": 0.5, "r²SCAN": 3676.5, "LDA": 3663.7, "PBE0": 3673.7, "ωB97M-V": 3676.0, "Hartree–Fock": 3679.6, "MP2": 3671.8, "CCSD(T)": 3674.2, "ZBL": 4205.7, "Kr–C": 3627.7, "Molière": 4681.3}, {"distance_Å": 0.6, "r²SCAN": 1966.4, "LDA": 1957.0, "PBE0": 1965.0, "ωB97M-V": 1966.5, "Hartree–Fock": 1969.7, "MP2": 1961.6, "CCSD(T)": 1964.1, "ZBL": 2311.2, "Kr–C": 1947.1, "Molière": 2620.9}, {"distance_Å": 0.7, "r²SCAN": 1120.2, "LDA": 1113.0, "PBE0": 1119.4, "ωB97M-V": 1120.5, "Hartree–Fock": 1124.5, "MP2": 1115.8, "CCSD(T)": 1118.6, "ZBL": 1338.9, "Kr–C": 1102.1, "Molière": 1512.3}, {"distance_Å": 0.8, "r²SCAN": 650.2, "LDA": 644.2, "PBE0": 649.8, "ωB97M-V": 650.5, "Hartree–Fock": 655.0, "MP2": 645.8, "CCSD(T)": 648.7, "ZBL": 806.9, "Kr–C": 647.9, "Molière": 891.4}, {"distance_Å": 0.9, "r²SCAN": 381.0, "LDA": 376.3, "PBE0": 380.9, "ωB97M-V": 381.3, "Hartree–Fock": 385.8, "MP2": 377.4, "CCSD(T)": 379.9, "ZBL": 501.8, "Kr–C": 391.4, "Molière": 533.8}, {"distance_Å": 1.0, "r²SCAN": 226.4, "LDA": 222.5, "PBE0": 226.5, "ωB97M-V": 226.7, "Hartree–Fock": 231.0, "MP2": 223.4, "CCSD(T)": 225.5, "ZBL": 320.5, "Kr–C": 241.2, "Molière": 323.7}, {"distance_Å": 1.1, "r²SCAN": 135.9, "LDA": 132.2, "PBE0": 135.9, "ωB97M-V": 136.1, "Hartree–Fock": 140.9, "MP2": 132.6, "CCSD(T)": 135.1, "ZBL": 209.5, "Kr–C": 150.8, "Molière": 198.3}, {"distance_Å": 1.2, "r²SCAN": 80.87, "LDA": 77.38, "PBE0": 80.89, "ωB97M-V": 80.96, "Hartree–Fock": 85.99, "MP2": 77.95, "CCSD(T)": 80.12, "ZBL": 139.8, "Kr–C": 95.41, "Molière": 122.5}, {"distance_Å": 1.3, "r²SCAN": 47.04, "LDA": 43.65, "PBE0": 47.11, "ωB97M-V": 47.11, "Hartree–Fock": 52.63, "MP2": 44.12, "CCSD(T)": 46.35, "ZBL": 95.11, "Kr–C": 60.89, "Molière": 76.18}, {"distance_Å": 1.4, "r²SCAN": 26.19, "LDA": 22.9, "PBE0": 26.34, "ωB97M-V": 26.29, "Hartree–Fock": 32.11, "MP2": 23.29, "CCSD(T)": 25.54, "ZBL": 65.81, "Kr–C": 39.14, "Molière": 47.66}, {"distance_Å": 1.5, "r²SCAN": 13.43, "LDA": 10.24, "PBE0": 13.68, "ωB97M-V": 13.61, "Hartree–Fock": 19.66, "MP2": 10.52, "CCSD(T)": 12.82, "ZBL": 46.26, "Kr–C": 25.31, "Molière": 29.97}, {"distance_Å": 1.6, "r²SCAN": 5.752, "LDA": 2.654, "PBE0": 6.085, "ωB97M-V": 6.017, "Hartree–Fock": 12.25, "MP2": 2.787, "CCSD(T)": 5.167, "ZBL": 32.97, "Kr–C": 16.44, "Molière": 18.93}, {"distance_Å": 1.8, "r²SCAN": -1.287, "LDA": -4.237, "PBE0": -0.822, "ωB97M-V": -0.853, "Hartree–Fock": 5.511, "MP2": -4.114, "CCSD(T)": -1.888, "ZBL": 17.36, "Kr–C": 7.025, "Molière": 7.641}, {"distance_Å": 2.0, "r²SCAN": -3.17, "LDA": -5.964, "PBE0": -2.643, "ωB97M-V": -2.679, "Hartree–Fock": 3.104, "MP2": -3.932, "ZBL": 9.5, "Kr–C": 3.041, "Molière": 3.122}], "closest_approach": {"about": "The turning point of a head-on collision with that energy in the centre-of-mass frame, by interpolating each method's energies.", "values": [{"energy_eV": 1, "distance_Å": {"r²SCAN": 1.704, "LDA": 1.632, "PBE0": 1.717, "ωB97M-V": 1.716, "MP2": 1.63, "CCSD(T)": 1.678, "ZBL": 2.825, "Kr–C": 2.269, "Molière": 2.258}, "formulas'_errors_in_%_of_r²SCAN's_distance": {"ZBL": 65.8, "Kr–C": 33.2, "Molière": 32.5}, "of_the_methods_but_Hartree–Fock": {"spread_in_%_of_r²SCAN's_distance": 5.1, "against_ZBL": "all stop the atoms closer together"}}, {"energy_eV": 3, "distance_Å": {"r²SCAN": 1.654, "LDA": 1.594, "PBE0": 1.662, "ωB97M-V": 1.661, "MP2": 1.596, "CCSD(T)": 1.637, "ZBL": 2.41, "Kr–C": 2.003, "Molière": 2.009}, "formulas'_errors_in_%_of_r²SCAN's_distance": {"ZBL": 45.7, "Kr–C": 21.1, "Molière": 21.5}, "of_the_methods_but_Hartree–Fock": {"spread_in_%_of_r²SCAN's_distance": 4.1, "against_ZBL": "all stop the atoms closer together"}}, {"energy_eV": 10, "distance_Å": {"r²SCAN": 1.538, "LDA": 1.503, "PBE0": 1.542, "ωB97M-V": 1.541, "Hartree–Fock": 1.647, "MP2": 1.505, "CCSD(T)": 1.531, "ZBL": 1.983, "Kr–C": 1.717, "Molière": 1.74}, "formulas'_errors_in_%_of_r²SCAN's_distance": {"ZBL": 28.9, "Kr–C": 11.6, "Molière": 13.1}, "of_the_methods_but_Hartree–Fock": {"spread_in_%_of_r²SCAN's_distance": 2.6, "against_ZBL": "all stop the atoms closer together"}}, {"energy_eV": 30, "distance_Å": {"r²SCAN": 1.378, "LDA": 1.36, "PBE0": 1.378, "ωB97M-V": 1.378, "Hartree–Fock": 1.414, "MP2": 1.362, "CCSD(T)": 1.374, "ZBL": 1.629, "Kr–C": 1.461, "Molière": 1.5}, "formulas'_errors_in_%_of_r²SCAN's_distance": {"ZBL": 18.2, "Kr–C": 6.0, "Molière": 8.9}, "of_the_methods_but_Hartree–Fock": {"spread_in_%_of_r²SCAN's_distance": 1.3, "against_ZBL": "all stop the atoms closer together"}}, {"energy_eV": 100, "distance_Å": {"r²SCAN": 1.159, "LDA": 1.153, "PBE0": 1.159, "ωB97M-V": 1.16, "Hartree–Fock": 1.169, "MP2": 1.154, "CCSD(T)": 1.158, "ZBL": 1.287, "Kr–C": 1.19, "Molière": 1.243}, "formulas'_errors_in_%_of_r²SCAN's_distance": {"ZBL": 11.0, "Kr–C": 2.6, "Molière": 7.2}, "of_the_methods_but_Hartree–Fock": {"spread_in_%_of_r²SCAN's_distance": 0.6, "against_ZBL": "all stop the atoms closer together"}}, {"energy_eV": 300, "distance_Å": {"r²SCAN": 0.946, "LDA": 0.943, "PBE0": 0.946, "ωB97M-V": 0.946, "Hartree–Fock": 0.949, "MP2": 0.944, "CCSD(T)": 0.945, "ZBL": 1.015, "Kr–C": 0.954, "Molière": 1.015}, "formulas'_errors_in_%_of_r²SCAN's_distance": {"ZBL": 7.4, "Kr–C": 0.9, "Molière": 7.4}, "of_the_methods_but_Hartree–Fock": {"spread_in_%_of_r²SCAN's_distance": 0.3, "against_ZBL": "all stop the atoms closer together"}}, {"energy_eV": 1000, "distance_Å": {"r²SCAN": 0.721, "LDA": 0.719, "PBE0": 0.721, "ωB97M-V": 0.721, "Hartree–Fock": 0.721, "MP2": 0.72, "CCSD(T)": 0.72, "ZBL": 0.757, "Kr–C": 0.718, "Molière": 0.778}, "formulas'_errors_in_%_of_r²SCAN's_distance": {"ZBL": 5.0, "Kr–C": -0.4, "Molière": 8.0}, "of_the_methods_but_Hartree–Fock": {"spread_in_%_of_r²SCAN's_distance": 0.2, "against_ZBL": "all stop the atoms closer together"}}, {"energy_eV": 3000, "distance_Å": {"r²SCAN": 0.531, "LDA": 0.53, "PBE0": 0.531, "ωB97M-V": 0.531, "Hartree–Fock": 0.531, "MP2": 0.531, "CCSD(T)": 0.531, "ZBL": 0.555, "Kr–C": 0.529, "Molière": 0.576}, "formulas'_errors_in_%_of_r²SCAN's_distance": {"ZBL": 4.6, "Kr–C": -0.3, "Molière": 8.5}, "of_the_methods_but_Hartree–Fock": {"spread_in_%_of_r²SCAN's_distance": 0.1, "against_ZBL": "all stop the atoms closer together"}}]}, "momentum_transfer_cross_section": {"about": "The classical scattering integral of 1 − cos θ over the impact area, at that energy in the centre-of-mass frame, by our own quadrature. A calculated curve counts only where it's positive, so the pair's attraction is left out. The nuclear stopping is the energy that the moving atom loses to one at rest, integrated over the impact area, and so is that area times half its loss in a head-on collision. It's for the elements' mean masses, and leaves out electronic stopping.", "values": [{"energy_eV": 100, "area_Å²": {"r²SCAN": 4.75, "LDA": 4.69, "PBE0": 4.75, "ωB97M-V": 4.75, "MP2": 4.7, "CCSD(T)": 4.74, "ZBL": 5.97, "Kr–C": 5.03, "Molière": 5.42}, "formulas'_errors_in_%_of_r²SCAN's_area": {"ZBL": 25.8, "Kr–C": 5.8, "Molière": 14.0}, "nuclear_stopping": {"Rh on W": {"energy_in_the_laboratory_eV": 156, "eV_Å²": {"r²SCAN": 341.0, "ZBL": 429.0}}, "W on Rh": {"energy_in_the_laboratory_eV": 279, "eV_Å²": {"r²SCAN": 609.0, "ZBL": 766.0}}}}, {"energy_eV": 300, "area_Å²": {"r²SCAN": 3.25, "LDA": 3.23, "PBE0": 3.25, "ωB97M-V": 3.25, "MP2": 3.23, "CCSD(T)": 3.24, "ZBL": 3.78, "Kr–C": 3.32, "Molière": 3.7}, "formulas'_errors_in_%_of_r²SCAN's_area": {"ZBL": 16.5, "Kr–C": 2.2, "Molière": 14.0}, "nuclear_stopping": {"Rh on W": {"energy_in_the_laboratory_eV": 468, "eV_Å²": {"r²SCAN": 699.0, "ZBL": 815.0}}, "W on Rh": {"energy_in_the_laboratory_eV": 836, "eV_Å²": {"r²SCAN": 1250.0, "ZBL": 1460.0}}}}, {"energy_eV": 1000, "area_Å²": {"r²SCAN": 1.95, "LDA": 1.95, "PBE0": 1.95, "ωB97M-V": 1.95, "MP2": 1.95, "CCSD(T)": 1.95, "ZBL": 2.16, "Kr–C": 1.94, "Molière": 2.26}, "formulas'_errors_in_%_of_r²SCAN's_area": {"ZBL": 10.9, "Kr–C": -0.4, "Molière": 15.6}, "nuclear_stopping": {"Rh on W": {"energy_in_the_laboratory_eV": 1560, "eV_Å²": {"r²SCAN": 1400.0, "ZBL": 1550.0}}, "W on Rh": {"energy_in_the_laboratory_eV": 2786, "eV_Å²": {"r²SCAN": 2500.0, "ZBL": 2780.0}}}}, {"energy_eV": 3000, "area_Å²": {"r²SCAN": 1.11, "LDA": 1.1, "PBE0": 1.11, "ωB97M-V": 1.11, "MP2": 1.1, "CCSD(T)": 1.1, "ZBL": 1.21, "Kr–C": 1.1, "Molière": 1.3}, "formulas'_errors_in_%_of_r²SCAN's_area": {"ZBL": 9.2, "Kr–C": -0.9, "Molière": 17.5}, "nuclear_stopping": {"Rh on W": {"energy_in_the_laboratory_eV": 4679, "eV_Å²": {"r²SCAN": 2380.0, "ZBL": 2600.0}}, "W on Rh": {"energy_in_the_laboratory_eV": 8359, "eV_Å²": {"r²SCAN": 4250.0, "ZBL": 4650.0}}}}]}, "electronic_states": {"about": "In r²SCAN. The screening is the energy as a share of the bare nuclei's repulsion. The spin is the excess of electrons with one spin over those with the other, or 2S. Where S² is well over S(S + 1), the determinant mixes several spin states, and its spin needn't be the true ground state's. Other methods' spins are given where their lowest configuration's differs. A dipole is positive if the second atom's end is. The next configuration's energy is over the lowest's, and is given only where one that was run lies within 1 eV. It has to differ in its numbers of σ, π, δ or φ electrons, or of doubly filled orbitals.", "values": [{"distance_Å": 0.4, "screening": 0.0628, "electrons": "42 σ, 49 π, 24 δ, 4 φ", "spin": 3, "S²": 3.76, "highest_filled_level_eV": -3.86, "dipole_D": -0.21, "next_configuration_eV": 0.25, "starts_tried": 19}, {"distance_Å": 0.45, "screening": 0.049, "electrons": "43 σ, 50 π, 22 δ, 4 φ", "spin": 5, "S²": 8.76, "highest_filled_level_eV": -4.07, "dipole_D": 0.51, "next_configuration_eV": 0.49, "starts_tried": 20}, {"distance_Å": 0.5, "screening": 0.0383, "electrons": "43 σ, 50 π, 22 δ, 4 φ", "spin": 5, "S²": 8.75, "highest_filled_level_eV": -3.81, "dipole_D": 0.71, "next_configuration_eV": 0.95, "starts_tried": 21}, {"distance_Å": 0.6, "screening": 0.0246, "electrons": "43 σ, 50 π, 22 δ, 4 φ", "spin": 5, "S²": 8.75, "highest_filled_level_eV": -2.98, "dipole_D": 0.37, "next_configuration_eV": 0.08, "starts_tried": 22}, {"distance_Å": 0.7, "screening": 0.0164, "electrons": "44 σ, 50 π, 21 δ, 4 φ", "spin": 5, "S²": 8.75, "highest_filled_level_eV": -4.44, "dipole_D": 0.08, "next_configuration_eV": 0.71, "starts_tried": 31}, {"distance_Å": 0.8, "screening": 0.0108, "electrons": "44 σ, 50 π, 21 δ, 4 φ", "spin": 3, "S²": 4.16, "highest_filled_level_eV": -4.09, "dipole_D": 1.2, "spin_in_other_methods": {"Hartree–Fock": 5}, "next_configuration_eV": 0.15, "starts_tried": 22}, {"distance_Å": 0.9, "screening": 0.00715, "electrons": "44 σ, 50 π, 21 δ, 4 φ", "spin": 3, "S²": 3.92, "highest_filled_level_eV": -4.19, "dipole_D": 1.47, "spin_in_other_methods": {"Hartree–Fock": 5}, "next_configuration_eV": 0.45, "starts_tried": 27}, {"distance_Å": 1.0, "screening": 0.00472, "electrons": "44 σ, 50 π, 21 δ, 4 φ", "spin": 3, "S²": 3.87, "highest_filled_level_eV": -4.46, "dipole_D": 1.42, "spin_in_other_methods": {"Hartree–Fock": 5}, "next_configuration_eV": 0.34, "starts_tried": 27}, {"distance_Å": 1.1, "screening": 0.00312, "electrons": "45 σ, 49 π, 21 δ, 4 φ", "spin": 3, "S²": 3.77, "highest_filled_level_eV": -4.08, "dipole_D": 1.0, "spin_in_other_methods": {"Hartree–Fock": 5}, "next_configuration_eV": 0.05, "starts_tried": 25}, {"distance_Å": 1.2, "screening": 0.00202, "electrons": "45 σ, 48 π, 22 δ, 4 φ", "spin": 3, "S²": 3.76, "highest_filled_level_eV": -3.83, "dipole_D": 0.59, "next_configuration_eV": 0.29, "starts_tried": 51}, {"distance_Å": 1.3, "screening": 0.00128, "electrons": "45 σ, 48 π, 22 δ, 4 φ", "spin": 3, "S²": 3.76, "highest_filled_level_eV": -3.85, "dipole_D": 0.47, "next_configuration_eV": 0.59, "starts_tried": 46}, {"distance_Å": 1.4, "screening": 0.000765, "electrons": "45 σ, 48 π, 22 δ, 4 φ", "spin": 3, "S²": 3.77, "highest_filled_level_eV": -3.87, "dipole_D": 0.52, "next_configuration_eV": 0.83, "starts_tried": 39}, {"distance_Å": 1.5, "screening": 0.00042, "electrons": "45 σ, 48 π, 22 δ, 4 φ", "spin": 3, "S²": 3.77, "highest_filled_level_eV": -3.89, "dipole_D": 0.76, "next_configuration_eV": 0.84, "starts_tried": 40}, {"distance_Å": 1.6, "screening": 0.000192, "electrons": "45 σ, 48 π, 22 δ, 4 φ", "spin": 3, "S²": 3.78, "highest_filled_level_eV": -3.91, "dipole_D": 1.1, "next_configuration_eV": 0.87, "starts_tried": 39}, {"distance_Å": 1.8, "screening": -4.83e-05, "electrons": "45 σ, 48 π, 22 δ, 4 φ", "spin": 3, "S²": 3.79, "highest_filled_level_eV": -3.95, "dipole_D": 1.58, "spin_in_other_methods": {"Hartree–Fock": 1}, "next_configuration_eV": 0.75, "starts_tried": 43}, {"distance_Å": 2.0, "screening": -0.000132, "electrons": "45 σ, 48 π, 22 δ, 4 φ", "spin": 3, "S²": 3.8, "highest_filled_level_eV": -3.94, "dipole_D": 1.38, "spin_in_other_methods": {"MP2": 1}, "next_configuration_eV": 0.28, "starts_tried": 35}]}, "convergence_with_the_basis": [{"distance_Å": 0.5, "r²SCAN_eV": {"double_zeta": 3707.9, "triple_zeta": 3676.5, "quadruple_zeta": 3668.5}, "triple_over_quadruple_in_%": 0.2}, {"distance_Å": 0.9, "r²SCAN_eV": {"double_zeta": 387.9, "triple_zeta": 381.0, "quadruple_zeta": 378.3}, "triple_over_quadruple_in_%": 0.7}, {"distance_Å": 1.4, "r²SCAN_eV": {"double_zeta": 27.03, "triple_zeta": 26.19, "quadruple_zeta": 25.88}, "triple_over_quadruple_in_%": 1.2}, {"distance_Å": 1.6, "r²SCAN_eV": {"double_zeta": 6.179, "triple_zeta": 5.752, "quadruple_zeta": 5.629}, "triple_over_quadruple_in_%": 2.2}], "against_VASP": {"about": "How close VASP's PAW files can come. These are other runs than those above: r²SCAN without spin and with Fermi smearing of 0.3 eV, for the pair and its atoms, so that both codes treat spin and occupations alike. The values are free energies. VASP had its PBE-made files, a cubic box of 11 Å and the stated cutoff. Its error is against PySCF with all electrons, and includes those of its frozen cores, its overlapping spheres, its cutoff and its box, and that of PySCF's basis. The box's reached 3.5% in tests with Cs, at 3 eV. VASP's error is given as a percentage only where the all-electron repulsion is over 3 eV. A null is a run that didn't converge or finish, as VASP's may not where its spheres overlap far.", "values": [{"distance_Å": 1.1, "all_electrons_eV": 132.7, "VASP_eV": {"Rh and W at 400 eV": 31.0, "Rh_pv and W_sv at 400 eV": 147.1, "Rh_sv_GW and W_sv_GW at 900 eV": 145.2}, "error_in_%": {"Rh and W at 400 eV": -76.6, "Rh_pv and W_sv at 400 eV": 10.9, "Rh_sv_GW and W_sv_GW at 900 eV": 9.4}}, {"distance_Å": 1.2, "all_electrons_eV": 77.9, "VASP_eV": {"Rh and W at 400 eV": 16.54, "Rh_pv and W_sv at 400 eV": 86.79, "Rh_sv_GW and W_sv_GW at 900 eV": 85.42}, "error_in_%": {"Rh and W at 400 eV": -78.8, "Rh_pv and W_sv at 400 eV": 11.4, "Rh_sv_GW and W_sv_GW at 900 eV": 9.6}}, {"distance_Å": 1.3, "all_electrons_eV": 44.24, "VASP_eV": {"Rh and W at 400 eV": 8.753, "Rh_pv and W_sv at 400 eV": 49.52, "Rh_sv_GW and W_sv_GW at 900 eV": 48.12}, "error_in_%": {"Rh and W at 400 eV": -80.2, "Rh_pv and W_sv at 400 eV": 11.9, "Rh_sv_GW and W_sv_GW at 900 eV": 8.8}}, {"distance_Å": 1.4, "all_electrons_eV": 23.49, "VASP_eV": {"Rh and W at 400 eV": 4.073, "Rh_pv and W_sv at 400 eV": 26.75, "Rh_sv_GW and W_sv_GW at 900 eV": 25.31}, "error_in_%": {"Rh and W at 400 eV": -82.7, "Rh_pv and W_sv at 400 eV": 13.9, "Rh_sv_GW and W_sv_GW at 900 eV": 7.8}}, {"distance_Å": 1.5, "all_electrons_eV": 10.79, "VASP_eV": {"Rh and W at 400 eV": 0.283, "Rh_pv and W_sv at 400 eV": 12.99, "Rh_sv_GW and W_sv_GW at 900 eV": 11.63}, "error_in_%": {"Rh and W at 400 eV": -97.4, "Rh_pv and W_sv at 400 eV": 20.3, "Rh_sv_GW and W_sv_GW at 900 eV": 7.7}}, {"distance_Å": 1.6, "all_electrons_eV": 3.163, "VASP_eV": {"Rh and W at 400 eV": -2.515, "Rh_pv and W_sv at 400 eV": 4.732, "Rh_sv_GW and W_sv_GW at 900 eV": 3.555}, "error_in_%": {"Rh and W at 400 eV": -179.5, "Rh_pv and W_sv at 400 eV": 49.6, "Rh_sv_GW and W_sv_GW at 900 eV": 12.4}}, {"distance_Å": 1.8, "all_electrons_eV": -3.811, "VASP_eV": {"Rh and W at 400 eV": -5.442, "Rh_pv and W_sv at 400 eV": -3.064, "Rh_sv_GW and W_sv_GW at 900 eV": -3.717}}, {"distance_Å": 2.0, "all_electrons_eV": -5.659, "VASP_eV": {"Rh and W at 400 eV": -6.14, "Rh_pv and W_sv at 400 eV": -5.409, "Rh_sv_GW and W_sv_GW at 900 eV": -5.637}}, {"distance_Å": 2.2, "all_electrons_eV": -5.576, "VASP_eV": {"Rh and W at 400 eV": -5.707, "Rh_pv and W_sv at 400 eV": -5.503, "Rh_sv_GW and W_sv_GW at 900 eV": -5.564}}, {"distance_Å": 2.4, "all_electrons_eV": -4.799, "VASP_eV": {"Rh and W at 400 eV": -4.831, "Rh_pv and W_sv at 400 eV": -4.768, "Rh_sv_GW and W_sv_GW at 900 eV": -4.784}}]}, "notes_on_the_results": {"doubts": ["CCSD(T) isn't given at 2 Å, where it probably missed its lowest state.", "At 1, 2 Å a coupled-cluster amplitude is over 0.25, so one determinant describes the pair poorly, and MP2 and CCSD(T) are less sure there.", "At 1.5, 1.6, 1.8 Å MP2 is over 1.5 eV and over 10% from CCSD(T), so its second order isn't enough there."]}, "run_times": ["a free atom's levels in PySCF, in r²SCAN and then Hartree–Fock, to choose its frozen core, 2 runs (1 atoms): 18 to 23 s each on 16 vCPUs (AMD EPYC).", "all-electron runs of a free atom in PySCF: a search of its configurations in r²SCAN, and then LDA, PBE0, ωB97M-V, Hartree–Fock, MP2 and CCSD(T), 2 runs (1 atoms): 159 to 309 s each on 16 vCPUs (AMD EPYC, Intel Xeon).", "all-electron runs of the pair at each distance in PySCF: a search of its configurations in r²SCAN, and then LDA, PBE0, ωB97M-V, Hartree–Fock, MP2 and CCSD(T) (2 atoms): 24,935 s on 32 vCPUs (AMD EPYC).", "a search of the pair's configurations, in all-electron Hartree–Fock in PySCF (2 atoms): 5,017 s on 32 vCPUs (AMD EPYC).", "all-electron runs of a free atom in PySCF, from each high-spin filling of its s and d orbitals: r²SCAN, LDA, PBE0, ωB97M-V, Hartree–Fock, MP2 and CCSD(T), 2 runs (1 atoms): 159 to 292 s each on 16 vCPUs (AMD EPYC, Intel Xeon).", "all-electron r²SCAN single points without spin in PySCF, of the pair and its atoms (2 atoms): 580 s on 16 vCPUs (AMD EPYC)."]}